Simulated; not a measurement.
{"formula": "Sr4NF5", "space_group": "Immm", "property": "spin–orbit splittings at the band edges", "method": {"name": "r²SCAN with spin–orbit coupling", "program": "dft", "known_error": "In our tests on 11 semiconductors with no atom heavier than tellurium, r²SCAN's split-off energies were typically 5% under the measured ones (in Carrier and Wei, arXiv:cond-mat/0403409), while its gaps are usually too narrow, and its spin splittings have had only one test against measurement (Sakano et al., arXiv:1205.3005)."}, "notes": ["The bands, and so the gap, were made self-consistent with spin–orbit coupling, with no atom moved.", "The crystal has an inversion, which with time reversal keeps every level twofold, so no band's spins are split.", "Coordinates of k are in the reciprocal axes of the conventional cell.", "The remaining notes are on the crystal's structure and ground state.", "The gap of a halide in r²SCAN is typically 25 to 35% too narrow, by our tests."], "structure": {"cell": {"a": 3.83, "b": 6.911, "c": 13.819}, "sites": [["Sr", "4g", 0, 0.2524, 0], ["Sr", "4i", 0, 0, 0.3065], ["N", "2c", 0.5, 0.5, 0], ["F", "2b", 0, 0.5, 0.5], ["F", "8l", 0, 0.2699, 0.1772]], "relaxed_in": "r²SCAN", "starting_structure": "a calculated one from the Alexandria database"}, "values": {"r²SCAN_gap_without_the_coupling_eV": 1.91, "r²SCAN_gap_with_the_coupling_eV": 1.91, "valence_top_at": "zone-boundary point k = (0.5, 0, 0.5)", "conduction_bottom_at": "Γ", "valence_spin_splitting_meV": 0, "valence_spin_splitting_coefficient_α_eV_Å": 0, "conduction_spin_splitting_meV": 0, "conduction_spin_splitting_coefficient_α_eV_Å": 0}, "ground_state": {"method": "r²SCAN", "program": "dft", "energy_above_hull_meV_per_atom": 54, "magnetic_order": "none"}, "notes_on_the_results": {"notes": ["Without the coupling, neither edge is a threefold level that lies clear of the other bands, so no split-off energy is given."]}, "run_times": {"this_property": ["r²SCAN+SOC single point with band energies (10 atoms, 48 k-points, with a search for the band edges over many further k-points): 10 s on 16 vCPUs (AMD EPYC)."]}}